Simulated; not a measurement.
{"formula": "Ca2Fe2O7", "space_group": "Fd-3m", "property": "magnetic ordering temperature, exchange couplings and magnons", "method": {"name": "r²SCAN linear response, with a classical Monte Carlo", "program": "The DFT code and UppASD 6.0.2"}, "notes": ["The spins are turned slightly, with all the electrons free to relax, and the energy is mapped on E = −Σ J e·e over pairs of unit vectors, so a positive J favours parallel spins.", "The response leaves out the U with which the crystal was relaxed.", "The Curie–Weiss temperature is much rougher than an ordering temperature, and can have the wrong sign where couplings compete.", "A coupling's neighbours are the number of such pairs that an atom of its first site has, on average.", "An element's sites are numbered as they come in the structure.", "The remaining notes are on the crystal's structure and ground state.", "r²SCAN+U can choose the wrong magnetic order, or give one to a crystal that really has none."], "caution": "Some of these results are doubtful; see the notes after them.", "structure": {"origin_choice": 2, "cell": {"a": 9.927}, "sites": [["Ca", "16c", 0, 0, 0], ["Fe", "16d", 0.5, 0.5, 0.5], ["O", "8a", 0.125, 0.125, 0.125], ["O", "48f", 0.4306, 0.125, 0.125]], "relaxed_in": "r²SCAN+U (U = 2.5 eV on Fe)", "starting_structure": "a guess, made by putting other elements into another crystal's structure, and relaxing or resizing it with learned potentials"}, "values": {"curie_temperature_K": 54, "mean_field_temperature_K": 129, "curie_weiss_temperature_K": 129, "model_keeps_the_order": true, "magnon_bandwidth_meV": 42, "mean_spins_with_what_they_induce_μB": {"Fe": 2.98}, "chief_couplings": [{"pair": "Fe–Fe", "distance_Å": 3.51, "neighbours": 6, "J_meV": 7.19}, {"pair": "Fe–Fe", "distance_Å": 6.08, "neighbours": 12, "J_meV": -1.79}, {"pair": "Fe–Fe", "distance_Å": 7.02, "neighbours": 6, "J_meV": 2.39}, {"pair": "Fe–Fe", "distance_Å": 7.02, "neighbours": 6, "J_meV": 0.63}, {"pair": "Fe–Fe", "distance_Å": 9.29, "neighbours": 24, "J_meV": -0.2}, {"pair": "Fe–Fe", "distance_Å": 10.53, "neighbours": 6, "J_meV": -0.49}, {"pair": "Fe–Fe", "distance_Å": 10.53, "neighbours": 12, "J_meV": 0.0}]}, "ground_state": {"method": "r²SCAN+U", "program": "dft", "energy_above_hull_meV_per_atom": 145, "magnetic_order": "ferromagnetic"}, "notes_on_the_results": {"notes": ["An oxide or a halide without a gap is often a false metal, whose couplings can be far from the real crystal's.", "In this calculation it is a metal. The moments on O1 (0.17 μB) and O2 (0.14 μB) count as induced, and not as spins. Induced moments are by Hirshfeld's partitioning.", "All of one atom's couplings add up to: Fe +33.3 meV. The model fades them out between 12 and 24 Å, and each sum is of the faded ones, though the chief couplings are given whole.", "In the model this order is stable against every small turn, so no spiral, canting or other order lies lower.", "Couplings that oppose this order cancel 49% of those that favour it. The Monte Carlo's figure is sensitive to errors in that share.", "The magnons are from linear spin-wave theory without anisotropy, and the stiffness D of ħω = Dq² is 19 meV Å². That is an exchange stiffness A of 0.37 pJ/m. But the long waves depend too much on distant couplings for that to be given as a value. The higher magnons would be broadened by the electrons' spin flips.", "The response is on a k-mesh of 343 points, with a smearing of 0.1 eV.", "A metal's distant couplings converge slowly. In our test on 142 metals of up to 16 atoms, by the force theorem, a k-mesh 1.5 times as fine, with the couplings faded out by 36 Å, changed the mean-field temperature by a median 1%. It changed those stiffnesses and magnon speeds that we would give as values by a median 3%, and one in ten by over 14%, and it reversed the order's stability against small turns in 9 of the metals.", "The remaining notes are on the crystal's structure and ground state.", "Another structure of this formula, one built by analogy with a form of Ca₂Os₂O₇, in space group Imma, lies 10 meV per atom below the crystal.", "The crystal comes out as a metal with its U, which suits insulators: a U favours moments, and an order of charges or orbitals that would open a gap can be missed."]}, "run_times": {"this_property": ["r²SCAN single point (22 atoms, 4×4×4 k-mesh, spin-polarised, light settings): 23 s on 4 vCPUs (AMD EPYC).", "r²SCAN single point with exchange couplings (22 atoms, 7×7×7 k-mesh, spin-polarised): 17 min on 8 vCPUs (Intel Xeon).", "UppASD, classical Heisenberg Monte Carlo temperature scan with the model's ground state and spin waves (4 spins and 1,852 couplings per cell, supercells of some thousands of spins): 9.9 min on 2 vCPUs (AMD EPYC).", "Together these used 2.6 vCPU-hours."]}}